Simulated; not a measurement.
{"formula": "RbCl", "space_group": "Fm-3m", "property": "sound speeds, the Debye temperature, and rough estimates of the thermal conductivity", "method": {"name": "Christoffel's equation for sound, starting from the crystal as relaxed in PBE+D3", "program": "dft", "run_in": "PBE+D3", "by_quantity": ["Debye temperature, longitudinal speed of sound, transverse speed of sound: PBE+D3, from the elastic constants"], "in_general": "The elastic constants, from strained cells in the ground state's own method, give the speeds and the Debye temperature. Cahill's model gives the conductivity of a glass, and Slack's formula a rough one for the crystal, with no scattering calculated and the anharmonicity guessed from Poisson's ratio. In our test on 51 measured crystals, with r²SCAN's elastic constants, Slack's was typically off by a factor of 2.6, either way. The ground state's own program gives the stresses. Our own scripts fit the elastic constants to them, and apply the published formulas."}, "values": {"longitudinal_sound_speed_of_a_polycrystal_in_km/s": 3.11, "shear_sound_speed_of_a_polycrystal_in_km/s": 1.7, "Debye_mean_of_the_sound_speeds_in_km/s": 1.81, "highest_sound_speed_in_any_direction_in_km/s": 3.76, "lowest_sound_speed_in_any_direction_in_km/s": 1.28, "acoustic_impedance_of_a_polycrystal_in_MRayl": 8.7, "Debye_temperature_from_the_elastic_constants_in_K": 164, "least_lattice_thermal_conductivity_at_300_K_by_Cahill's_model_in_W/(m_K)": 0.33, "lattice_thermal_conductivity_at_300_K_by_Slack's_formula_in_W/(m_K)": 2.0}, "structure": {"cell": {"a": 6.588}, "sites": [["Rb", "4a", 0, 0, 0], ["Cl", "4b", 0.5, 0.5, 0.5]], "relaxed_in": "PBE+D3", "starting_structure": "a measured one from the Crystallography Open Database"}, "notes_on_the_results": {"notes": ["Sound, from the elastic constants by the DFT code's PBE+D3: in a polycrystal 3.11 km/s lengthwise and 1.70 in shear, from a bulk modulus of 16.3 GPa, a shear modulus of 8.2 GPa and a density of 2.81 g/cm³. Its acoustic impedance is 8.7 MRayl.", "The three waves' speeds in km/s are 3.76, 1.28 and 1.28 along a. Over all directions they range from 1.28 to 3.76.", "Debye temperature: 164 K, from a mean speed of 1.81 km/s, which is over the single crystal's directions and weights the slowest waves most.", "Cahill's model gives 0.33 W/(m K) at 300 K for the conductivity that its lattice would have as a glass, which is roughly the least that it could have.", "Slack's formula gives 2 W/(m K) at 300 K, for 2 atoms in the primitive cell and a Grüneisen parameter of 1.69, which is only guessed from Poisson's ratio, 0.29. No scattering of phonons was calculated."]}, "run_times": {"this_calculation": ["PBE+D3 relaxation in a fixed cell for the elastic constants, 2 runs (2 atoms, 7×7×7 k-mesh, 1 step): 1 to 2 s each on 4 vCPUs (Intel Xeon)."]}}